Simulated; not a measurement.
{"formula": "Sn2Sb2Te5", "space_group": "P-3m1", "property": "lattice thermal conductivity", "of": {"temperature_K": 300}, "method": {"name": "the phonons' Boltzmann equation with three-phonon, four-phonon and isotope scattering, and wave-like tunnelling between branches, on forces from r²SCAN+rVV10", "program": "The DFT code, phono3py 4.13 and FourPhonon 1.3, with our own scripts for the force constants", "known_error": "Our test against measurement left out runs that failed such a check."}, "notes": ["The crystal is taken as perfectly ordered, and any mixing of its elements on one kind of site, as in a solid solution, would usually lower the conductivity, and greatly if their masses differ widely.", "An element's sites are numbered in the order in which the structure lists them.", "Wavevectors q are in the reciprocal axes of the conventional cell.", "The values leave out spin–orbit coupling.", "The remaining notes are on the crystal's structure and ground state.", "Without spin–orbit coupling, a narrow gap in r²SCAN+rVV10 of a compound of Sb, Te, Hg or Tl can be too wide as well as too narrow.", "With spin–orbit coupling a gap in r²SCAN+rVV10 is usually too narrow, so it needn't be nearer the real one than the gap without."], "caution": "Some of these results are doubtful; see the notes after them.", "structure": {"cell": {"a": 4.369, "c": 17.587}, "sites": [["Sn", "2d", "1/3", "2/3", 0.1076], ["Sb", "2c", 0, 0, 0.3246], ["Te", "1a", 0, 0, 0], ["Te", "2d", "1/3", "2/3", 0.4179], ["Te", "2d", "1/3", "2/3", 0.7872]], "relaxed_in": "r²SCAN+rVV10", "starting_structure": "a calculated one, made by putting other elements into a structure from the Materials Project or the Crystallography Open Database and relaxing it with the learned potential PET-OMat"}, "values": {"conductivity_W_per_m_K": null}, "ground_state": {"method": "r²SCAN+rVV10", "program": "dft", "energy_above_hull_meV_per_atom": 2, "magnetic_order": "none"}, "notes_on_the_results": {"notes": ["The conductivity isn't settled, since much of the heat would pass by tunnelling between modes, which this method overestimates in a crystal of weakly bound layers, chains or molecules.", "The solution itself came to 1.06 W/(m K), as a mean over directions. That and the figures below may be far off, and count as no values. The force constants were fitted to the forces in 100 randomly displaced supercells, with Born charges found by perturbation theory with r²SCAN.", "By direction, the solution came to 1.31 W/(m K) in the plane of a and b, and 0.54 along c. The lowest isn't settled, since much of it is tunnelling between modes, which this method overestimates across weakly bound layers or chains.", "The heat capacity is 1.26 MJ/(m³ K). In displacements as large as classical thermal motion's, the cubic forces are 23% of the harmonic ones. The strongest bonds set that figure, which says little of a loosely held atom. Over all the modes, most of which carry little heat, the phonons' widths are on average 3.9% of their frequencies. Four-phonon collisions make 14% of the scattering of those that carry the heat.", "Half of the heat is carried by phonons below 41 cm⁻¹, and nine tenths below 95, in a spectrum that reaches 161. Half is carried by free paths of over 5.4 nm, in modes that hold 4.7% of the heat capacity. Half is carried by phonons that are faster than 1.3 km/s, and half by those that live longer than 4.4 ps. These medians follow whichever modes still carry the heat, so more scattering can raise them.", "By frequency, in steps of 20 cm⁻¹ from zero, the shares of the heat are 23, 26, 23, 10, 10 and 5%, with 4% above 120. By branch, counted from the lowest at each wavevector, the first 6 carry 20, 16, 14, 7, 7 and 5%, and the other 21 together 31%.", "These are the 8 modes with the largest shares of the heat on this mesh of 867 wavevectors, each with its number of equivalent wavevectors, its frequency, speed and lifetime, and their joint share: branch 3 at q = (1/17, 0, 0), ×6, 18 cm⁻¹, 3.2 km/s, 18 ps, 3.5%; branch 2 at q = (1/17, 0, 0), ×6, 10 cm⁻¹, 2.2 km/s, 30 ps, 2.9%; branch 1 at q = (1/17, 0, 1/3), ×6, 11 cm⁻¹, 1.9 km/s, 38 ps, 2.8%; branch 1 at q = (1/17, 0, 0), ×6, 10 cm⁻¹, 1.9 km/s, 24 ps, 1.7%; branch 2 at q = (0, 1/17, 1/3), ×6, 11 cm⁻¹, 1.5 km/s, 35 ps, 1.7%; branch 2 at q = (1/17, 1/17, 1/3), ×12, 17 cm⁻¹, 1.9 km/s, 11 ps, 1.4%; branch 3 at q = (0, 0, 1/3), ×2, 18 cm⁻¹, 2.5 km/s, 20 ps, 1.3%; branch 1 at q = (2/17, 1/17, 0), ×12, 19 cm⁻¹, 1.6 km/s, 13 ps, 1.0%. The modes nearest Γ also stand for the longer waves that the mesh misses, so their shares, and those of the lowest frequencies, depend on the mesh.", "It would be 16% higher without four-phonon scattering, 1% higher with one isotope of each element, and 2% lower by relaxation times, which treat every collision as resisting the flow. Tunnelling between modes gives 25% of it, or 0.27 W/(m K), which is left out of the shares of the heat above. Our own correction for the longest sound waves, which phono3py's mesh samples poorly, gives 5% of the conductivity. In grains of 100 nm, whose walls scatter every phonon, it is 0.97 W/(m K), or 92% as much. That includes 0.27 W/(m K) of tunnelling, which was calculated again with the walls' scattering added to the modes' widths. Of the heat in those grains, tunnelling aside, half is carried below 44 cm⁻¹ and nine tenths below 99, and the lowest three branches carry 45%. Tunnelling isn't calculated again for the mean values without four-phonon scattering and with one isotope of each element, but is held at 0.27 W/(m K).", "By the fitted force constants, the lowest optical mode at Γ is 27 cm⁻¹, moving the atoms mostly perpendicular to c, with 51% of its kinetic energy on Sb and 40% on Te (26% on Te2 and 14% on Te3); and the lowest mode of the waves that double the cell, at A, is 9 cm⁻¹, moving the atoms mostly perpendicular to c, with 46% of its kinetic energy on Te (20% on Te3 and 15% on Te2), 29% on Sn and 25% on Sb. Under 40 cm⁻¹ the fit can be off by tens of cm⁻¹, and can hide a weak instability. A mode can be low because its atoms are heavy, so these shares needn't show which atom is held most loosely.", "A separate calculation of its harmonic spectrum, by frozen waves, found no imaginary mode at its own wavevectors."]}, "run_times": {"this_property": ["Drawing of randomly displaced supercells: 1 s on 4 vCPUs (AMD EPYC).", "r²SCAN+rVV10 single point, 104 runs: from 18 s (27 atoms, 36 k-points) to 63 s (45 atoms, 32 k-points) on 16 vCPUs (AMD EPYC), summing to 62 min.", "r²SCAN DFPT permittivity and Born charges with their ground state (9 atoms, 225 k-points, 2,304-point k-mesh for the density and further k-points of its own for the field's response): 2.7 min on 16 vCPUs (AMD EPYC).", "phono3py and FourPhonon, phonon Boltzmann transport with three-phonon scattering and randomly sampled four-phonon processes, after a fit of force constants to given forces (9 atoms, 867 three-phonon q-points): 2.4 min on 16 vCPUs (AMD EPYC).", "Together these used 18 vCPU-hours."]}}